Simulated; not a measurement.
{"material": "PbZr₀.₅Sn₀.₅O₃/Ca₀.₅Pb₀.₅Zr₀.₅Hf₀.₅O₃ on Ba₀.₅Ca₀.₅Zr₀.₇₅Ti₀.₂₅O₃(001)", "family": "junctions of perovskite oxides", "design": {"substrate": "Ba0.5Ca0.5Zr0.75Ti0.25O3", "face": "001", "first": "PbZr0.5Sn0.5O3", "second": "Ca0.5Pb0.5Zr0.5Hf0.5O3"}, "junction": "PbZr₀.₅Sn₀.₅O₃/Ca₀.₅Pb₀.₅Zr₀.₅Hf₀.₅O₃ on Ba₀.₅Ca₀.₅Zr₀.₇₅Ti₀.₂₅O₃(001)", "structure": "perovskite", "substrate": "Ba₀.₅Ca₀.₅Zr₀.₇₅Ti₀.₂₅O₃", "face": "(001)", "method": {"program": "dft", "version": "0.2.0 for most permittivities and relaxations of superlattices", "settings": "PAW at 520 eV. Each layer is relaxed in r²SCAN as a strained bulk crystal. Its band edges are those of a dielectric-dependent hybrid, which is PBE0 with its share of exact exchange set once to the inverse of the layer's electronic permittivity in r²SCAN. r²SCAN adds the shifts from a finer k-mesh and from spin–orbit coupling. The potentials at the atoms of an r²SCAN superlattice line up the two layers, whose middles are held while the interfaces relax, and the barriers are the mean of its two interfaces'."}, "check_against_measurements": {"summary": "The barrier for holes was compared with five measured junctions (Schafranek et al., 2011; Treske et al., 2015; Baniecki et al., 2017; Kim et al., 2019; Hoffmann et al., 2026), which are too few for a verdict. Two of the five are photoemission values that their authors think 0.3 and 0.4 eV too small, and two more junctions were left out since laboratories disagree. Its mean error was 0.58 eV in a value, more than the measured values' mean size of 0.34 eV, and 0.43 eV in a change between two junctions, which beats predicting no change (0.73 eV) only through one of the five. Two barriers calculated as 1.1 eV were measured as 0.16 and 0.30 eV, and one calculated as −0.54 eV as 0.15 eV. HSE06, which hadn't been chosen beforehand, did better on the same five, with 0.37 eV in a value and 0.16 eV in a change. The barrier for electrons did worse than predicting no change, with a mean error of 1.2 eV on six junctions, whose values were derived from valence offsets and gaps, or from tunnelling fits that their authors call underestimates (Kim et al., 2017 and 2019; Cho et al., 2021). Alloys and the gaps are unchecked.", "properties": {"barrier for holes": {"bar": "missed, with too few cases, an error in a change of 0.43 eV, against a bar of 0.35 and 0.73 for predicting no change, and an error in a value of 0.58 eV, against a bar of 0.17", "least_change_taken_as_resolved": "0.75 eV"}}, "failed": {"barrier for electrons": "an error in a change of 0.83 eV, against a bar of 0.13 and 0.27 for predicting no change"}}, "warnings": "An alloy is one small ordered cell, the interfaces are undoped, and the atoms don't vibrate. Whether a layer could be grown, or would relax its strain, separate or take another structure, is untested. Each bulk layer keeps a centre of inversion, so a ferroelectric is calculated unpolarised. The superlattice's free planes can polarise. In five junctions with a titanate, barring their moves in the plane changed the r²SCAN line-up by up to 0.05 eV. Relaxed in the DFT code's r²SCAN, eleven alloys' lattice constants lay from 0.1% below to 0.8% above the interpolated ones, so an alloy's strains can be out by that much. Two B cations in equal amounts are in rock-salt order, whose gap may be far from a random alloy's. The layers share an AO plane at one interface and a BO₂ plane at the other, and the barriers are the mean of the two. Those planes leave no charge even where the cations' valences differ, so any electron gas is left out.", "definitions": "The barrier for electrons is the second layer's conduction edge less the first's, and that for holes is the first's valence edge less the second's. Of the four methods, the last is the result, and the only one that the check against measurements speaks of. The substrate only sets the lattice in the plane. Strain is positive under tension, against a lattice that in an alloy is interpolated linearly between calculated ones.", "barriers_from_the_first_layer_into_the_second_eV": {"r²SCAN": {"electrons": 1.303, "holes": -0.511}, "HSE06": {"electrons": 1.52, "holes": -0.567}, "dielectric-dependent hybrid": {"electrons": 1.572, "holes": -0.436}, "that hybrid with spin–orbit coupling": {"electrons": 1.735, "holes": -0.453}}, "calculated_alignment": "staggered (type II)", "layers": [{"material": "PbZr₀.₅Sn₀.₅O₃", "is_an_ordered_model_of_an_alloy": true, "strains_along_the_cell_vectors_in_the_plane_percent": [-1.1, -1.1], "principal_strains_in_the_plane_percent": [-1.1, -1.1], "strain_along_the_growth_percent": 1.33, "mean_bonds_A": {"Zr–O": 2.092, "Sn–O": 2.061}, "mean_B_O_B_angles_degrees": {"in the plane": 158.6, "across the plane": 164.0}, "electronic_permittivity_r2scan": 5.69, "share_of_exact_exchange": 0.176, "orbitals_of_the_edges_r2scan": {"valence": {"O 2p": 0.744, "Pb 6s": 0.241, "Pb 6p": 0.007}, "conduction": {"O 2s": 0.16, "O 2p": 0.048, "Zr 4d": 0.039, "Pb 6p": 0.74}}, "gap_eV": {"r²SCAN": 2.758, "HSE06": 3.357, "dielectric-dependent hybrid": 3.517, "that hybrid with spin–orbit coupling": 3.201}, "structure_before_relaxing_A": {"symbols": ["O", "O", "O", "O", "O", "O", "O", "O", "O", "O", "O", "O", "Zr", "Sn", "Sn", "Zr", "Pb", "Pb", "Pb", "Pb"], "cell": [[5.738, 0.0, 0.0], [0.0, 5.738, 0.0], [0.0, 0.0, 8.260795]], "positions": [[1.29105, 1.57795, -0.206501], [4.16005, 1.29105, 0.206501], [1.57795, 4.44695, -0.206501], [4.44695, 4.16005, 0.206501], [0.286926, 0.0, 2.065199], [2.582074, 2.869, 2.065199], [1.57795, 1.29105, 4.336899], [4.44695, 1.57795, 3.923896], [1.29105, 4.16005, 4.336899], [4.16005, 4.44695, 3.923896], [-0.286926, 0.0, 6.195596], [3.155926, 2.869, 6.195596], [0.0, 0.0, 0.0], [2.869, 2.869, 0.0], [0.0, 0.0, 4.130397], [2.869, 2.869, 4.130397], [2.869, 0.0, 2.065199], [0.0, 2.869, 2.065199], [2.869, 0.0, 6.195596], [0.0, 2.869, 6.195596]]}, "structure_after_relaxing_A": {"symbols": ["O", "O", "O", "O", "O", "O", "O", "O", "O", "O", "O", "O", "Zr", "Sn", "Sn", "Zr", "Pb", "Pb", "Pb", "Pb"], "cell": [[5.738, 0.0, 0.0], [0.0, 5.738, 0.0], [-0.027547, -0.04534, 8.315089]], "positions": [[1.158735, 1.661946, 8.308691], [4.057638, 1.208522, 0.220577], [1.652815, 4.484138, 8.094512], [4.551718, 4.030714, 0.006398], [0.200917, -0.217462, 2.093926], [2.654309, 3.063791, 2.063619], [1.668944, 1.139043, 4.163942], [4.535589, 1.637808, 3.936967], [1.174865, 4.054852, 4.378122], [4.041509, 4.553616, 4.151147], [5.509536, 0.172121, 6.221163], [3.056144, 2.628868, 6.251471], [0.0, -0.0, 0.0], [2.869, 2.869, 0.0], [-0.013773, -0.02267, 4.157545], [2.855227, 2.84633, 4.157545], [2.808324, -0.070706, 2.120215], [0.046903, 2.917036, 2.03733], [2.90213, 0.025365, 6.194874], [-0.07445, 2.775624, 6.27776]]}}, {"material": "Ca₀.₅Pb₀.₅Zr₀.₅Hf₀.₅O₃", "is_an_ordered_model_of_an_alloy": true, "strains_along_the_cell_vectors_in_the_plane_percent": [-0.09, -0.09], "principal_strains_in_the_plane_percent": [-0.09, -0.09], "strain_along_the_growth_percent": 0.11, "mean_bonds_A": {"Zr–O": 2.102, "Hf–O": 2.087}, "mean_B_O_B_angles_degrees": {"in the plane": 151.9, "across the plane": 151.1}, "electronic_permittivity_r2scan": 4.94, "share_of_exact_exchange": 0.202, "orbitals_of_the_edges_r2scan": {"valence": {"O 2p": 0.746, "Pb 6s": 0.245, "Pb 6p": 0.005}, "conduction": {"O 2s": 0.009, "O 2p": 0.017, "Zr 4d": 0.551, "Hf 5d": 0.361, "Pb 6p": 0.057}}, "gap_eV": {"r²SCAN": 3.55, "HSE06": 4.31, "dielectric-dependent hybrid": 4.653, "that hybrid with spin–orbit coupling": 4.482}, "structure_before_relaxing_A": {"symbols": ["O", "O", "O", "O", "O", "O", "O", "O", "O", "O", "O", "O", "Zr", "Hf", "Hf", "Zr", "Ca", "Pb", "Ca", "Pb"], "cell": [[5.738, 0.0, 0.0], [0.0, 5.738, 0.0], [0.0, 0.0, 8.126246]], "positions": [[1.29105, 1.57795, -0.203152], [4.16005, 1.29105, 0.203152], [1.57795, 4.44695, -0.203152], [4.44695, 4.16005, 0.203152], [0.286906, 0.0, 2.031561], [2.582094, 2.869, 2.031561], [1.29105, 1.57795, 4.266275], [4.16005, 1.29105, 3.859971], [1.57795, 4.44695, 4.266275], [4.44695, 4.16005, 3.859971], [-0.286906, 0.0, 6.094684], [3.155906, 2.869, 6.094684], [0.0, 0.0, 0.0], [2.869, 2.869, 0.0], [0.0, 0.0, 4.063123], [2.869, 2.869, 4.063123], [2.869, 0.0, 2.031561], [0.0, 2.869, 2.031561], [2.869, 0.0, 6.094684], [0.0, 2.869, 6.094684]]}, "structure_after_relaxing_A": {"symbols": ["O", "O", "O", "O", "O", "O", "O", "O", "O", "O", "O", "O", "Zr", "Hf", "Hf", "Zr", "Ca", "Pb", "Ca", "Pb"], "cell": [[5.738, 0.0, 0.0], [-0.0, 5.738, 0.0], [-0.005017, -0.007715, 8.130619]], "positions": [[1.225821, 1.640282, 7.784173], [4.020978, 1.168355, 0.406557], [1.712006, 4.56193, 7.724063], [4.507162, 4.090004, 0.346446], [0.550537, 0.008118, 2.041414], [2.434887, 3.106093, 2.024543], [1.216078, 1.634987, 4.412039], [4.035349, 1.1576, 3.654405], [1.697634, 4.572685, 4.476214], [4.516905, 4.095298, 3.718581], [5.182446, -0.015832, 6.089205], [3.298097, 2.624192, 6.106076], [0.0, 0.0, 0.0], [2.869, 2.869, 0.0], [-0.002508, -0.003857, 4.06531], [2.866492, 2.865143, 4.06531], [2.911686, -0.221438, 2.028508], [-0.059162, 2.740651, 2.034146], [2.821297, 0.213723, 6.102111], [0.054146, 2.989635, 6.096473]]}}], "superlattice": {"thicknesses_A": {"Ca₀.₅Pb₀.₅Zr₀.₅Hf₀.₅O₃": 22.4, "PbZr₀.₅Sn₀.₅O₃": 27.0}, "atoms_held": [1, 3, 6, 8, 11, 14, 17, 20, 23, 26, 29, 31, 34, 36, 39, 42, 45, 48, 51, 53, 56, 59, 63, 66, 70, 73, 76, 79, 82, 85, 89, 92, 95, 98, 102, 105, 108, 111, 115, 118], "structure_before_relaxing_A": {"symbols": ["O", "O", "O", "O", "O", "O", "O", "O", "O", "O", "O", "O", "O", "O", "O", "O", "O", "O", "O", "O", "O", "O", "O", "O", "O", "O", "O", "O", "O", "O", "O", "O", "O", "Zr", "Zr", "Zr", "Hf", "Hf", "Hf", "Hf", "Hf", "Zr", "Zr", "Zr", "Ca", "Ca", "Ca", "Pb", "Pb", "Pb", "Ca", "Ca", "Pb", "Pb", "Pb", "O", "O", "O", "O", "O", "O", "O", "O", "O", "O", "O", "O", "O", "O", "O", "O", "O", "O", "O", "O", "O", "O", "O", "O", "O", "O", "O", "O", "O", "O", "O", "O", "O", "O", "O", "O", "O", "O", "O", "Zr", "Zr", "Zr", "Sn", "Sn", "Sn", "Sn", "Sn", "Sn", "Sn", "Zr", "Zr", "Zr", "Pb", "Pb", "Pb", "Pb", "Pb", "Pb", "Pb", "Pb", "Pb", "Pb", "Pb", "Pb", "Pb"], "cell": [[5.738, 0.0, 0.0], [-0.0, 5.738, 0.0], [-0.103324, -0.168571, 49.383242]], "positions": [[1.127513, 1.479426, 49.036795], [1.225821, 1.640282, 7.784173], [1.220804, 1.632567, 15.914792], [4.015961, 1.16064, 8.537176], [4.010944, 1.152925, 16.667795], [1.613698, 4.401074, 48.976685], [1.712006, 4.56193, 7.724063], [1.706989, 4.554215, 15.854682], [4.502145, 4.082289, 8.477065], [4.497128, 4.074574, 16.607684], [0.550537, 0.008118, 2.041414], [0.54552, 0.000403, 10.172033], [0.540503, -0.007312, 18.302652], [2.434887, 3.106093, 2.024543], [2.42987, 3.098378, 10.155162], [2.424853, 3.090663, 18.285781], [1.216078, 1.634987, 4.412039], [1.211061, 1.627272, 12.542658], [1.206044, 1.619557, 20.673277], [4.035349, 1.1576, 3.654405], [4.030332, 1.149885, 11.785024], [4.025315, 1.14217, 19.915643], [1.697634, 4.572685, 4.476214], [1.692617, 4.56497, 12.606833], [1.6876, 4.557255, 20.737452], [4.516905, 4.095298, 3.718581], [4.511888, 4.087583, 11.8492], [4.506871, 4.079868, 19.979819], [5.182446, -0.015832, 6.089205], [5.177429, -0.023547, 14.219824], [3.298097, 2.624192, 6.106076], [3.29308, 2.616477, 14.236695], [3.288063, 2.608762, 22.367314], [-0.0, -0.0, -0.0], [-0.005017, -0.007715, 8.130619], [-0.010034, -0.01543, 16.261238], [2.863983, 2.861285, 8.130619], [2.858966, 2.85357, 16.261238], [-0.002508, -0.003857, 4.06531], [-0.007525, -0.011572, 12.195929], [-0.012542, -0.019287, 20.326548], [2.866492, 2.865143, 4.06531], [2.861475, 2.857428, 12.195929], [2.856458, 2.849713, 20.326548], [2.911686, 5.516562, 2.028508], [2.906669, 5.508847, 10.159127], [2.901652, 5.501132, 18.289746], [5.678838, 2.740651, 2.034146], [5.673821, 2.732936, 10.164765], [5.668804, 2.725221, 18.295384], [2.821297, 0.213723, 6.102111], [2.81628, 0.206008, 14.23273], [0.054146, 2.989635, 6.096473], [0.049129, 2.98192, 14.227092], [0.044112, 2.974205, 22.357711], [1.165598, 1.674735, 24.431576], [1.138051, 1.629395, 32.746665], [1.110504, 1.584055, 41.061754], [4.036954, 1.175971, 24.658551], [4.009407, 1.130631, 32.97364], [3.98186, 1.085291, 41.288729], [4.057638, 1.208522, 0.220577], [1.659678, 4.496927, 24.217397], [1.632131, 4.451587, 32.532486], [1.604584, 4.406247, 40.847575], [4.531034, 3.998163, 24.444372], [4.503487, 3.952823, 32.759461], [4.47594, 3.907483, 41.07455], [4.551718, 4.030714, 0.006398], [0.180233, 5.487987, 26.5319], [0.152686, 5.442647, 34.846989], [0.125139, 5.397307, 43.162078], [2.633625, 3.03124, 26.501593], [2.606078, 2.9859, 34.816682], [2.578531, 2.94056, 43.131771], [1.64826, 1.106492, 28.601916], [1.620713, 1.061152, 36.917005], [1.593166, 1.015812, 45.232094], [4.514905, 1.605257, 28.374941], [4.487358, 1.559917, 36.69003], [4.459811, 1.514577, 45.005119], [1.154181, 4.022301, 28.816096], [1.126634, 3.976961, 37.131185], [1.099087, 3.931621, 45.446274], [4.020825, 4.521065, 28.589121], [3.993278, 4.475725, 36.90421], [3.965731, 4.430385, 45.219299], [5.516399, 0.18491, 22.344048], [5.488852, 0.13957, 30.659137], [5.461305, 0.09423, 38.974226], [5.433758, 0.04889, 47.289315], [3.03546, 2.596317, 30.689445], [3.007913, 2.550977, 39.004534], [2.980366, 2.505637, 47.319623], [-0.020684, -0.032551, 24.437974], [-0.048231, -0.077891, 32.753063], [-0.075778, -0.123231, 41.068152], [2.848316, 2.836449, 24.437974], [2.820769, 2.791109, 32.753063], [2.793222, 2.745769, 41.068152], [2.869, 2.869, -0.0], [-0.034457, -0.055221, 28.595519], [-0.062004, -0.100561, 36.910608], [-0.089551, -0.145901, 45.225697], [2.834543, 2.813779, 28.595519], [2.806996, 2.768439, 36.910608], [2.779449, 2.723099, 45.225697], [2.78764, 5.634743, 26.558189], [2.760093, 5.589403, 34.873278], [2.732546, 5.544063, 43.188367], [0.026219, 2.884485, 26.475304], [-0.001328, 2.839145, 34.790393], [-0.028875, 2.793805, 43.105482], [2.908993, 0.038154, 22.317759], [2.881446, -0.007186, 30.632848], [2.853899, -0.052526, 38.947937], [2.826352, -0.097866, 47.263026], [5.642866, 2.743073, 30.715734], [5.615319, 2.697733, 39.030823], [5.587772, 2.652393, 47.345912]]}, "structure_after_relaxing_A": {"symbols": ["O", "O", "O", "O", "O", "O", "O", "O", "O", "O", "O", "O", "O", "O", "O", "O", "O", "O", "O", "O", "O", "O", "O", "O", "O", "O", "O", "O", "O", "O", "O", "O", "O", "Zr", "Zr", "Zr", "Hf", "Hf", "Hf", "Hf", "Hf", "Zr", "Zr", "Zr", "Ca", "Ca", "Ca", "Pb", "Pb", "Pb", "Ca", "Ca", "Pb", "Pb", "Pb", "O", "O", "O", "O", "O", "O", "O", "O", "O", "O", "O", "O", "O", "O", "O", "O", "O", "O", "O", "O", "O", "O", "O", "O", "O", "O", "O", "O", "O", "O", "O", "O", "O", "O", "O", "O", "O", "O", "O", "Zr", "Zr", "Zr", "Sn", "Sn", "Sn", "Sn", "Sn", "Sn", "Sn", "Zr", "Zr", "Zr", "Pb", "Pb", "Pb", "Pb", "Pb", "Pb", "Pb", "Pb", "Pb", "Pb", "Pb", "Pb", "Pb"], "cell": [[5.738, 0.0, 0.0], [0.0, 5.738, 0.0], [-0.103324, -0.168571, 49.383242]], "positions": [[1.080552, 1.5301, 49.167768], [1.225821, 1.640282, 7.784173], [1.212168, 1.635333, 15.90872], [4.015961, 1.16064, 8.537176], [3.996802, 1.143186, 16.657346], [1.58368, 4.363484, 49.115558], [1.712006, 4.56193, 7.724063], [1.700286, 4.551129, 15.862184], [4.502145, 4.082289, 8.477065], [4.484269, 4.080482, 16.601571], [0.498895, 0.018258, 2.038311], [0.54552, 0.000403, 10.172033], [0.523707, 0.001289, 18.285052], [2.476904, 3.096821, 2.016755], [2.42987, 3.098378, 10.155162], [2.442132, 3.073656, 18.284321], [1.194377, 1.646633, 4.382569], [1.211061, 1.627272, 12.542658], [1.123398, 1.692857, 20.583693], [4.005315, 1.129176, 3.657688], [4.030332, 1.149885, 11.785024], [4.007942, 1.128457, 19.92388], [1.697762, 4.577184, 4.449464], [1.692617, 4.56497, 12.606833], [1.674025, 4.552349, 20.590632], [4.531315, 4.073323, 3.751365], [4.511888, 4.087583, 11.8492], [4.500659, 4.07762, 20.029969], [5.182413, -0.005513, 6.091102], [5.177429, -0.023547, 14.219824], [3.289041, 2.617372, 6.100411], [3.29308, 2.616477, 14.236695], [3.20176, 2.854427, 22.4034], [0.02569, -0.023154, 0.008445], [-0.005017, -0.007715, 8.130619], [-0.023125, -0.011266, 16.248715], [2.863983, 2.861285, 8.130619], [2.860851, 2.84776, 16.25594], [-0.024298, -0.005505, 4.07434], [-0.007525, -0.011572, 12.195929], [-0.004916, -0.01239, 20.287735], [2.875237, 2.862488, 4.061789], [2.861475, 2.857428, 12.195929], [2.841044, 2.804554, 20.320282], [2.873356, 5.517942, 2.00877], [2.906669, 5.508847, 10.159127], [2.885742, 5.471795, 18.276582], [5.709879, 2.729009, 1.9899], [5.673821, 2.732936, 10.164765], [5.687275, 2.742665, 18.314225], [2.817257, 0.209828, 6.092249], [2.81628, 0.206008, 14.23273], [0.054762, 2.985235, 6.08357], [0.049129, 2.98192, 14.227092], [-0.009952, 2.99486, 22.445296], [1.217962, 1.650579, 24.320181], [1.138051, 1.629395, 32.746665], [1.102139, 1.591478, 41.044541], [4.077442, 1.235807, 24.711152], [4.009407, 1.130631, 32.97364], [3.97698, 1.083109, 41.287555], [4.014861, 1.170926, 0.352691], [1.641482, 4.48872, 24.204496], [1.632131, 4.451587, 32.532486], [1.605716, 4.41007, 40.855288], [4.498762, 4.062517, 24.646566], [4.503487, 3.952823, 32.759461], [4.470118, 3.912678, 41.091825], [4.489583, 4.086428, 0.209019], [0.255401, 5.53266, 26.557286], [0.152686, 5.442647, 34.846989], [0.148217, 5.428616, 43.163976], [2.572228, 2.99691, 26.519949], [2.606078, 2.9859, 34.816682], [2.557623, 2.918656, 43.132488], [1.664627, 1.103503, 28.662608], [1.620713, 1.061152, 36.917005], [1.563734, 1.051016, 45.30186], [4.520418, 1.609618, 28.389807], [4.487358, 1.559917, 36.69003], [4.461195, 1.5192, 44.999331], [1.159354, 4.025293, 28.835226], [1.126634, 3.976961, 37.131185], [1.118167, 3.952652, 45.447529], [4.040245, 4.51339, 28.551832], [3.993278, 4.475725, 36.90421], [3.971024, 4.426638, 45.151412], [5.401416, -0.07169, 22.379478], [5.480287, 0.125348, 30.665037], [5.461305, 0.09423, 38.974226], [5.359427, 0.007102, 47.287545], [3.048532, 2.610911, 30.696926], [3.007913, 2.550977, 39.004534], [3.069147, 2.568568, 47.329278], [-0.042503, 0.017042, 24.462491], [-0.048231, -0.077891, 32.753063], [-0.076015, -0.119409, 41.070433], [2.867411, 2.852148, 24.45926], [2.820769, 2.791109, 32.753063], [2.790203, 2.744869, 41.069369], [2.85388, 2.846279, 0.001177], [-0.022289, -0.045204, 28.607432], [-0.062004, -0.100561, 36.910608], [-0.09739, -0.145134, 45.229991], [2.835296, 2.811497, 28.605474], [2.806996, 2.768439, 36.910608], [2.789268, 2.727341, 45.230408], [2.799735, 5.634013, 26.575305], [2.760093, 5.589403, 34.873278], [2.729538, 5.54136, 43.183714], [0.022532, 2.921824, 26.521107], [-0.001328, 2.839145, 34.790393], [-0.027246, 2.795623, 43.105847], [2.830117, -0.039376, 22.392934], [2.886014, -0.009061, 30.643755], [2.853899, -0.052526, 38.947937], [2.808007, -0.114934, 47.285779], [5.645995, 2.751265, 30.723003], [5.615319, 2.697733, 39.030823], [5.61021, 2.632144, 47.283476]]}}, "run_times": ["r²SCAN relaxation of a strained layer in the DFT code, 4 runs (20 atoms): 42 to 96 s each on 16 vCPUs (AMD EPYC, Intel Xeon).", "r²SCAN bands and permittivity of a strained layer in the DFT code, 2 runs (20 atoms): 125 to 176 s each on 16 vCPUs (AMD EPYC, Intel Xeon).", "r²SCAN, HSE06, dielectric-dependent hybrid and spin–orbit levels of a strained layer in the DFT code, 2 runs (20 atoms): 191 to 352 s each on 16 vCPUs (AMD EPYC).", "r²SCAN relaxation of the superlattice (120 atoms): 258 s on 16 vCPUs (AMD EPYC)."]}